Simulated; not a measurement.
{"formula": "Fe3(O2)4(PO4)2", "space_group": "C2/m", "property": "phonon spectrum", "method": {"name": "harmonic phonons by finite displacements in r²SCAN+U", "program": "The DFT code for the forces and phonopy 4.13 for the interpolation, with our own scripts for the force constants and sums", "known_error": "In our tests on crystals that r²SCAN makes magnetic metals, the highest optical frequency at Γ, without any longitudinal shift, was typically 4% from the measured one and at worst 19% (12 crystals), but it gave a stable ferromagnet (hcp Co) a large imaginary mode in two programs."}, "notes": ["The force constants are from frozen waves at 6 distinct wavevectors, on a superlattice that is at least 9 Å across. The softest waves were calculated again with more k-points.", "The electrons are smeared by 0.15 eV, which weakens any anomaly that comes from the Fermi surface.", "The sums over the modes are given whether or not the crystal survives to each temperature, and leave out anharmonicity, thermal expansion, the electrons' part and the spins' part.", "The k-points can move a metal's low modes far: in our tests a denser mesh raised one by half in one metal, and made a large imaginary one real in another.", "An instability that the Fermi surface causes between the calculated wavevectors could be missed, as could a weak one to a uniform strain.", "The Debye temperature is that of a Debye spectrum with the same mean frequency, and can lie far from the usual one, which rests on the sound waves.", "Wavevectors q are in the reciprocal axes of the conventional cell.", "The remaining notes are on the crystal's structure and ground state.", "The crystal's O₂ or O₃ groups have unpaired electrons, which r²SCAN+U spreads into a band. The superoxides of K, Rb and Cs are really insulators (Kováčik et al., 2012, arXiv:1206.1423), and this crystal may well be one too.", "r²SCAN+U can choose the wrong magnetic order, or give one to a crystal that really has none."], "caution": "Some of these results are doubtful; see the notes after them.", "values": {"has_imaginary_modes": false, "highest_frequency_cm-1": 1361, "optical_frequencies_at_gamma_cm-1": [69, 101, 107, 112, 119, 122, 125, 132, 134, 157, 165, 166, 170, 189, 189, 191, 193, 195, 200, 207, 219, 238, 240, 252, 256, 264, 278, 307, 308, 314, 314, 324, 341, 353, 358, 369, 382, 398, 401, 444, 459, 502, 530, 534, 575, 581, 593, 626, 870, 881, 983, 986, 988, 1021, 1086, 1087, 1103, 1211, 1276, 1361], "frequencies_at_zone_boundary_cm-1": {"q = (1, 0, 0)": [43, 53, 60, 68, 87, 96, 108, 111, 113, 125, 126, 133, 144, 152, 156, 180, 187, 187, 192, 199, 204, 215, 221, 225, 241, 248, 250, 253, 263, 297, 298, 307, 309, 317, 323, 326, 350, 371, 372, 378, 398, 400, 443, 462, 504, 529, 534, 579, 580, 595, 625, 871, 879, 979, 984, 987, 1020, 1079, 1085, 1098, 1229, 1297, 1325], "q = (1/2, 1/2, 0)": [45, 56, 68, 79, 98, 104, 108, 111, 122, 124, 130, 134, 143, 159, 161, 170, 189, 190, 194, 198, 209, 212, 214, 224, 228, 242, 249, 258, 262, 276, 288, 300, 314, 322, 325, 331, 358, 368, 382, 386, 401, 417, 444, 460, 494, 525, 534, 554, 593, 602, 626, 870, 881, 980, 986, 988, 1020, 1071, 1104, 1155, 1162, 1321, 1323], "q = (0, 0, 1/2)": [72, 92, 95, 101, 102, 103, 116, 119, 122, 138, 141, 153, 154, 160, 164, 175, 175, 182, 194, 199, 201, 209, 229, 231, 236, 241, 250, 254, 255, 275, 277, 277, 289, 305, 312, 326, 341, 360, 367, 374, 396, 403, 452, 469, 495, 534, 549, 558, 602, 613, 630, 877, 917, 983, 993, 1006, 1020, 1072, 1094, 1137, 1222, 1245, 1295], "q = (1, 0, 1/2)": [74, 76, 87, 89, 96, 105, 105, 118, 128, 132, 150, 152, 163, 163, 176, 177, 183, 185, 191, 197, 215, 219, 229, 231, 237, 246, 252, 254, 263, 270, 272, 293, 298, 311, 317, 320, 321, 364, 367, 371, 395, 404, 453, 468, 493, 536, 546, 558, 602, 610, 633, 881, 916, 985, 995, 1006, 1018, 1079, 1093, 1142, 1239, 1247, 1283], "q = (1/2, 1/2, 1/2)": [79, 91, 94, 99, 99, 110, 117, 119, 122, 130, 138, 147, 160, 166, 171, 180, 184, 195, 200, 202, 208, 215, 221, 229, 234, 240, 241, 256, 257, 276, 276, 286, 295, 299, 322, 324, 356, 357, 365, 370, 380, 393, 453, 478, 492, 544, 548, 578, 579, 611, 632, 881, 918, 981, 995, 1009, 1017, 1079, 1085, 1177, 1183, 1275, 1279]}, "dispersion_cm-1": {"(ζ, 0, 0)": {"ζ = 0": [0, 0, 0, 69, 101, 107, 112, 119, 122, 125, 132, 134, 157, 165, 166, 170, 189, 189, 191, 193, 195, 200, 207, 219, 238, 240, 252, 256, 264, 278, 307, 308, 314, 314, 324, 341, 353, 358, 369, 382, 398, 401, 444, 459, 502, 530, 534, 575, 581, 593, 626, 870, 881, 983, 986, 988, 1021, 1086, 1087, 1103, 1211, 1276, 1361], "ζ = 1/2*": [33, 44, 78, 83, 98, 103, 105, 111, 120, 126, 129, 140, 141, 155, 162, 168, 187, 191, 193, 198, 198, 212, 217, 225, 238, 239, 254, 256, 264, 273, 293, 302, 314, 316, 323, 331, 356, 373, 380, 388, 400, 417, 444, 460, 494, 525, 534, 554, 594, 603, 626, 870, 881, 980, 986, 987, 1020, 1070, 1106, 1158, 1160, 1305, 1338], "ζ = 1": [43, 53, 60, 68, 87, 96, 108, 111, 113, 125, 126, 133, 144, 152, 156, 180, 187, 187, 192, 199, 204, 215, 221, 225, 241, 248, 250, 253, 263, 297, 298, 307, 309, 317, 323, 326, 350, 371, 372, 378, 398, 400, 443, 462, 504, 529, 534, 579, 580, 595, 625, 871, 879, 979, 984, 987, 1020, 1079, 1085, 1098, 1229, 1297, 1325]}, "(0, ζ, 0)": {"ζ = 0": [0, 0, 0, 69, 101, 107, 112, 119, 122, 125, 132, 134, 157, 165, 166, 170, 189, 189, 191, 193, 195, 200, 207, 219, 238, 240, 252, 256, 264, 278, 307, 308, 314, 314, 324, 341, 353, 358, 369, 382, 398, 401, 444, 459, 502, 530, 534, 575, 581, 593, 626, 870, 881, 983, 986, 988, 1021, 1086, 1087, 1103, 1211, 1276, 1361], "ζ = 1/2*": [22, 31, 60, 65, 87, 107, 109, 112, 120, 121, 128, 138, 152, 154, 161, 176, 185, 189, 196, 203, 208, 208, 218, 219, 231, 235, 250, 260, 269, 281, 292, 308, 317, 318, 330, 334, 353, 364, 364, 382, 398, 401, 443, 460, 503, 529, 534, 577, 581, 594, 625, 871, 880, 983, 984, 987, 1021, 1085, 1090, 1093, 1220, 1288, 1343], "ζ = 1": [43, 53, 60, 68, 87, 96, 108, 111, 113, 125, 126, 133, 144, 152, 156, 180, 187, 187, 192, 199, 204, 215, 221, 225, 241, 248, 250, 253, 263, 297, 298, 307, 309, 317, 323, 326, 350, 371, 372, 378, 398, 400, 443, 462, 504, 529, 534, 579, 580, 595, 625, 871, 879, 979, 984, 987, 1020, 1079, 1085, 1098, 1229, 1297, 1325]}, "(0, 0, ζ)": {"ζ = 0": [0, 0, 0, 69, 101, 107, 112, 119, 122, 125, 132, 134, 157, 165, 166, 170, 189, 189, 191, 193, 195, 200, 207, 219, 238, 240, 252, 256, 264, 278, 307, 308, 314, 314, 324, 341, 353, 358, 369, 382, 398, 401, 444, 459, 502, 530, 534, 575, 581, 593, 626, 870, 881, 983, 986, 988, 1021, 1086, 1087, 1103, 1211, 1276, 1361], "ζ = 1/4*": [43, 57, 93, 96, 109, 109, 112, 117, 126, 130, 133, 147, 155, 165, 165, 174, 183, 184, 195, 199, 199, 207, 213, 224, 237, 246, 251, 252, 268, 269, 276, 279, 296, 301, 322, 341, 356, 369, 369, 376, 392, 399, 456, 456, 497, 533, 545, 559, 598, 602, 630, 872, 903, 978, 991, 1003, 1019, 1079, 1097, 1108, 1213, 1263, 1332], "ζ = 1/2": [72, 92, 95, 101, 102, 103, 116, 119, 122, 138, 141, 153, 154, 160, 164, 175, 175, 182, 194, 199, 201, 209, 229, 231, 236, 241, 250, 254, 255, 275, 277, 277, 289, 305, 312, 326, 341, 360, 367, 374, 396, 403, 452, 469, 495, 534, 549, 558, 602, 613, 630, 877, 917, 983, 993, 1006, 1020, 1072, 1094, 1137, 1222, 1245, 1295]}}, "density_of_states": {"bin_width_cm-1": 100, "percent_of_modes": [7, 24, 20, 14, 5, 7, 3, 0, 2, 5, 5, 2, 3, 1]}, "mean_frequency_cm-1": 427, "mean_frequency_by_element_cm-1": {"Fe": 208, "P": 619, "O": 444}, "debye_temperature_of_the_mean_frequency_K": 819, "widest_gap_cm-1": 236, "branch_groups": [{"branches": 42, "range_cm-1": [0, 417], "kinetic_energy_percent": {"O": 75, "Fe": 20}}, {"branches": 2, "range_cm-1": [443, 478], "kinetic_energy_percent": {"O": 94}}, {"branches": 1, "range_cm-1": [491, 505], "kinetic_energy_percent": {"O": 71, "Fe": 18, "P": 11}}, {"branches": 5, "range_cm-1": [525, 613], "kinetic_energy_percent": {"O": 69, "P": 27}}, {"branches": 1, "range_cm-1": [625, 633], "kinetic_energy_percent": {"O": 71, "P": 19}}, {"branches": 2, "range_cm-1": [869, 918], "kinetic_energy_percent": {"O": 69, "P": 31}}, {"branches": 3, "range_cm-1": [976, 1009], "kinetic_energy_percent": {"O": 75, "P": 25}}, {"branches": 1, "range_cm-1": [1017, 1021], "kinetic_energy_percent": {"O": 61, "P": 39}}, {"branches": 6, "range_cm-1": [1068, 1361], "kinetic_energy_percent": {"O": 89, "P": 10}}], "zero_point_energy_meV_per_atom": 79.4, "vibrational_free_energy_meV_per_atom": {"50 K": 79, "100 K": 77, "200 K": 68, "298 K": 51, "600 K": -35, "1000 K": -202}, "vibrational_entropy_J_per_K_mol_atoms": {"50 K": 1.5, "100 K": 5.3, "200 K": 13.4, "298 K": 19.9, "600 K": 34.0, "1000 K": 45.7}, "isochoric_heat_capacity_J_per_K_mol_atoms": {"50 K": 3.2, "100 K": 8.4, "200 K": 14.7, "298 K": 17.8, "600 K": 22.1, "1000 K": 23.8}, "isochoric_specific_heat_at_298_K_J_per_g_K": 0.771, "mean_on_site_force_constant_N_per_m": {"Fe": 205, "P": 917, "O": 304}, "rms_displacement_along_one_axis_at_298_K_Å": null, "rms_displacement_along_one_axis_at_0_K_Å": null, "rms_displacement_by_axis_at_298_K_Å": null}, "structure": {"cell": {"a": 10.104, "b": 11.221, "c": 4.582, "beta": 105.29}, "sites": [["Fe", "2a", 0, 0, 0], ["Fe", "4g", 0, 0.3686, 0], ["P", "4i", 0.3216, 0, 0.4234], ["O", "4i", 0.1667, 0, 0.3057], ["O", "4i", 0.387, 0, 0.146], ["O", "8j", 0.0811, 0.137, 0.7812], ["O", "8j", 0.1209, 0.2338, 0.913], ["O", "8j", 0.13, 0.3864, 0.392]], "relaxed_in": "r²SCAN+U (U = 2.5 eV on Fe)", "starting_structure": "a calculated one from the Alexandria database"}, "ground_state": {"method": "r²SCAN+U", "program": "dft", "energy_above_hull_meV_per_atom": 171, "magnetic_order": "antiferromagnetic"}, "notes_on_the_results": {"notes": ["No mode is imaginary at the wavevectors that were calculated. Between them the interpolation dips to 17i cm⁻¹ in a few modes, which is probably its own error. Calculated directly at q = (1/3, 0, −1/6), where it gave 16i, the lowest mode is 31 cm⁻¹.", "The zone's boundary is listed only where a wave doubles the cell. The softest mode there has 44% of its kinetic energy on O, 40% on Fe and 15% on P.", "The displacements are unsettled and may be far off, and the sums at 50 to 200 K are less sure than the rest, since they rest on the longest waves, which the interpolation makes too soft.", "It's calculated as a metal, without LO–TO splitting, so if the real crystal has a gap, the top of each band of modes may be too low.", "The forces are those of its calculated antiferromagnetic order at 0 K.", "The dispersion's lines are in the reciprocal axes of the conventional cell, and run from Γ up to the wave that doubles the primitive cell. A point with * is interpolated, which is least sure for the lowest branches, and can make a real mode imaginary. On a superlattice under 10 Å across, a low mode with * can be off by half or more, as one was in our test of HfVGe. Here the interpolation may well make the lowest modes too soft.", "The remaining notes are on the crystal's structure and ground state.", "The crystal holds O₂ or O₃ units that are hardly reduced. They gain from oxygen's fitted energy without having reacted, so it looks more stable than it is."]}, "run_times": {"this_property": ["r²SCAN+U single point, 165 runs (spin-polarised): from 46 s (42 atoms, 96 k-points) to 14 min (84 atoms, 126 k-points) on 16 vCPUs, summing to 9.6 h.", "r²SCAN+U single point, 50 runs (spin-polarised): from 6.6 min (252 atoms, 18 k-points) to 24 min (84 atoms, 126 k-points) on 32 vCPUs (Intel Xeon), summing to 8.5 h.", "phonopy, phonon spectrum and thermal properties from given force constants (21 atoms): 2 s on 4 vCPUs (AMD EPYC).", "phonopy, phonon density of states from given force constants (21 atoms): 1 s on 4 vCPUs (AMD EPYC).", "phonopy, phonon dispersion from given force constants (21 atoms): 1 s on 4 vCPUs (AMD EPYC).", "Together these used 426 vCPU-hours."]}}